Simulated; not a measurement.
{"formula": "K3Na4Si3(BF4)F18", "space_group": "Imm2", "property": "refractive index and optical absorption", "method": {"name": "r²SCAN by independent particles, moved to HSE06's gap, without excitons, local fields, phonons or spin–orbit coupling", "program": "dft", "known_error": "In our tests on 54 crystals with direct gaps over 1.2 eV, it missed the refractive index measured below the gap by 3% on average, while Abbe numbers were about a quarter too high, and absorption near the edge was often only half the measured."}, "notes": ["The onsets rest on HSE06's gap, which is too narrow in such halides, and leave out excitons, which lower a real edge and so take back part of that error. In our tests on five, that gap lay from 1.5 eV under the measured edge of absorption to 0.3 above it.", "The remaining notes are on the crystal's structure and ground state.", "The gap of a halide in r²SCAN is typically 25 to 35% too narrow, by our tests."], "structure": {"cell": {"a": 5.515, "b": 17.056, "c": 9.086}, "sites": [["K", "2a", 0, 0, 0], ["K", "4d", 0, 0.3739, 0.161], ["Na", "4d", 0, 0.1423, 0.3403], ["Na", "4d", 0, 0.33, 0.5934], ["Si", "2b", 0, 0.5, 0.7377], ["Si", "4d", 0, 0.2133, 0.9262], ["B", "2a", 0, 0, 0.6304], ["F", "2b", 0, 0.5, 0.5505], ["F", "2b", 0, 0.5, 0.9209], ["F", "4c", 0.2077, 0, 0.7201], ["F", "4d", 0, 0.0678, 0.5442], ["F", "4d", 0, 0.2026, 0.1137], ["F", "4d", 0, 0.2252, 0.743], ["F", "8e", 0.2164, 0.4289, 0.7318], ["F", "8e", 0.2181, 0.2827, 0.9456], ["F", "8e", 0.2181, 0.1436, 0.9137]], "relaxed_in": "r²SCAN", "starting_structure": "a measured one from the Crystallography Open Database"}, "values": {"refractive_index_at_long_wavelengths": 1.35, "electronic_permittivity": 1.81, "refractive_index_at_589_nm": 1.35, "birefringence_at_long_wavelengths": 0.001, "birefringence_at_589_nm": 0.001, "abbe_number": 140, "onset_of_direct_absorption_at_1_per_μm_eV": 10.27, "onset_above_band_gap_eV": 0.64, "onset_of_direct_absorption_at_10_per_μm_eV": 10.87, "direct_absorption_at_589_nm_per_μm": 0, "efficiency_of_an_ideal_solar_cell_0.5_μm_thick_by_direct_absorption_percent": 0.0}, "ground_state": {"method": "r²SCAN", "program": "dft", "energy_above_hull_meV_per_atom": 0, "magnetic_order": "none"}, "notes_on_the_results": {"notes": ["Every transition is moved up by 1.39 eV, which makes the least direct gap 9.63 eV, as in HSE06. That is also its band gap.", "The transition across r²SCAN's least direct gap, at Γ, is forbidden or nearly so: its Kane energy 2|p|²/m is under 0.01 eV. The first transition at that point whose mean Kane energy is 1 eV or more lies 0.84 eV higher.", "Direct absorption that is under 1 per μm, but can still matter in a thick piece, begins at the least direct gap of 9.63 eV.", "Some polarisation reaches 1 per μm at 10.22 eV, and at 10.45 eV all of them do, a spread of 0.23 eV. By axis, it is first reached at 10.22 eV along a, 10.28 eV along b and 10.45 eV along c.", "Up to 17 eV, the mean ε₂, smoothed, has a peak of 1.1 at 14.5 eV."]}, "run_times": {"this_property": ["HSE06 single point with band energies (33 atoms, 16 k-points, bands at 4 k-points): 59 s on 16 vCPUs (AMD EPYC).", "r²SCAN single point with independent-particle optics, 2 runs (33 atoms, 45 k-points): 47 s (1 k-point for the optics, 76 empty bands) and 16 min (113 empty bands) on 4 vCPUs (AMD EPYC).", "Together these used 83 vCPU-minutes."]}}